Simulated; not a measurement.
{"formula": "CsVO(PO4)", "space_group": "P2_12_12_1", "property": "electric field gradients and quadrupole couplings", "method": {"name": "r²SCAN+U (U = 1 eV on V)", "program": "dft", "known_error": "In our tests on 74 crystals, none a known magnet or with a U, 83 quadrupole couplings lay typically 10% from the measured ones, but small ones can be far off, and in four salts with nearly degenerate d orbitals Fe's Mössbauer splittings were mostly 1.6 to 3 times too large."}, "notes": ["The gradients are for atoms at rest. Vzz is the tensor's principal value of largest size. A coupling is the size of eQVzz/h, for the isotope's tabulated quadrupole moment Q (Stone, IAEA, INDC(NDS)-0833, 2021). A site's number counts its element's sites in the structure's order.", "The gradients are those of the magnetic state, whose order, uneven filling of the orbitals or slight distortion can give a site a gradient or an asymmetry that the structure's symmetry forbids. Where it makes a site's atoms differ, the largest is given. An NQR line leaves out the hyperfine field of that order, which would split it.", "The remaining notes are on the crystal's structure and ground state.", "r²SCAN+U can choose the wrong magnetic order, or give one to a crystal that really has none.", "A U can give moments to a compound with one d electron that really has none, as it does the metal SrVO₃, and VO₂, whose ions really pair."], "caution": "The crystal's structure or ground state is in some doubt; see the notes after the results.", "structure": {"cell": {"a": 7.391, "b": 7.702, "c": 9.758}, "sites": [["Cs", "4a", 0.1311, 0.1357, 0.336], ["V", "4a", 0.1113, 0.5691, 0.5399], ["P", "4a", 0.1579, 0.3647, 0.8446], ["O", "4a", 0.0129, 0.7529, 0.6586], ["O", "4a", 0.0507, 0.9588, 0.0257], ["O", "4a", 0.1557, 0.5062, 0.9587], ["O", "4a", 0.1739, 0.7409, 0.3934], ["O", "4a", 0.1922, 0.4442, 0.7041]], "relaxed_in": "r²SCAN+U (U = 1 eV on V)", "starting_structure": "a measured one from the Crystallography Open Database"}, "values": {"sites": {"Cs": {"Vzz_1e21_V_per_m2": -3.54, "asymmetry": 0.73, "isotope": "133Cs", "quadrupole_coupling_size_MHz": 0.294, "highest_NQR_line_MHz": 0.059}, "V": {"Vzz_1e21_V_per_m2": 8.05, "asymmetry": 0.06, "Vzz_axis": "towards a neighbouring O", "isotope": "51V", "quadrupole_coupling_size_MHz": 10.1, "highest_NQR_line_MHz": 2.17}, "P": {"Vzz_1e21_V_per_m2": 1.46, "asymmetry": 0.07}, "O1": {"Vzz_1e21_V_per_m2": 9.27, "asymmetry": 0.31, "isotope": "17O", "quadrupole_coupling_size_MHz": 5.74, "highest_NQR_line_MHz": 1.69}, "O2": {"Vzz_1e21_V_per_m2": -0.83, "asymmetry": 0.24, "isotope": "17O", "quadrupole_coupling_size_MHz": 0.513, "highest_NQR_line_MHz": 0.152}, "O3": {"Vzz_1e21_V_per_m2": 6.6, "asymmetry": 0.6, "isotope": "17O", "quadrupole_coupling_size_MHz": 4.08, "highest_NQR_line_MHz": 1.15}, "O4": {"Vzz_1e21_V_per_m2": 6.99, "asymmetry": 0.65, "isotope": "17O", "quadrupole_coupling_size_MHz": 4.32, "highest_NQR_line_MHz": 1.21}, "O5": {"Vzz_1e21_V_per_m2": 9.84, "asymmetry": 0.13, "isotope": "17O", "quadrupole_coupling_size_MHz": 6.09, "highest_NQR_line_MHz": 1.82}}}, "ground_state": {"method": "r²SCAN+U", "program": "dft", "energy_above_hull_meV_per_atom": 0, "magnetic_order": "ferromagnetic", "kind_of_order_is_decided_in_this_method": false}, "notes_on_the_results": {"notes": ["Among the atoms of V, Vzz lies along 4 different directions.", "By Löwdin's projections, V's d orbitals hold 3.26 electrons, and dxy + dx²−y² − (dxz + dyz)/2 − dz² is +0.31, with z along the axis of Vzz. These counts move charge from anions to cations, so they compare only between sites with like neighbours, and to about 0.03 electron. A positive imbalance makes Vzz more positive, but uneven p orbitals, which aren't counted, often outweigh it.", "The remaining notes are on the crystal's structure and ground state.", "The magnetic order is undecided, since the lowest states are too close to rank with confidence.", "The gap depends on the order: in r²SCAN+U and on the same k-points, another state, with opposed spins and no net moment, has a gap that is 0.07 eV wider.", "The electrons with a U may settle in several states, and this is the lowest that a search found in this cell."]}, "run_times": {"this_property": ["r²SCAN+U single point with electric field gradients (32 atoms, 72 k-points, spin-polarised): 70 s on 16 vCPUs (AMD EPYC).", "r²SCAN+U single point (32 atoms, 72 k-points, spin-polarised): 82 s on 16 vCPUs (AMD EPYC).", "Together these used 41 vCPU-minutes."]}}